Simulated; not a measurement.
{"material": "CoGa₃ on GaSb(001)", "family": "metallic compounds on III–V and II–VI semiconductors", "design": {"semiconductor": "GaSb", "face": "(001)", "contact": "CoGa3"}, "name": "CoGa₃ on GaSb(001)", "semiconductor": "GaSb", "semiconductor_face": "(001)", "contact": "CoGa3", "contact_structure": "relaxed from COD 1536084", "contact_space_group": "P4_2/mnm", "spin": "none, so any magnetic order is left out", "terminating_element": null, "segregated_element": null, "method": "Periodic cells of alternating semiconductor and contact, each with two interfaces and its own orientation of the contact, which takes the strain. The learned potential PET-MAD chose each cell's endings and arrangement. Our DFT code then relaxed all but the semiconductor's middle in r²SCAN (PAW, 480 eV). A barrier joins r²SCAN's Fermi level to the bulk's HSE06 band edges through the electrostatic potential in that middle, with spin–orbit coupling in the valence edge. It and the interface energy are means of the cell's two interfaces. The interface energy is against the bulk semiconductor and the strained contact, whose strain energy is the learned potential's, at the chemical potentials given, which are in the middle of any range that is left free, and against the pure element for any added atoms. That with no reservoir has each cell at the potentials that favour it least, of those that the two crystals allow. A relaxation has settled once its forces are under 0.12 eV/Å and the next step promises under 0.03 eV, or once they are under 0.35 eV/Å and two steps have gained under 0.03 eV.", "check_against_measurements": {"summary": "This method failed its comparison with measurements on such contacts. Against 47 published barriers of cleanly laid contacts on III–V crystals, nearly all pure metals and two on an antimony-covered face, it was 0.30 eV off (root mean square), and 0.19 eV too low on average. The difference between two contacts on one crystal was 0.22 eV off, which is worse than the 0.17 eV of predicting none, though the difference between two semiconductors under one metal did beat that. These compounds, the ordered alloys and interface energies are unchecked. So these values are this method's, and aren't known to be a real contact's.", "properties": {}}, "notes": ["every interface is clean and at 0 K; the search lets the outer 3 to 4 Å of each crystal mix, which for a reactive metal can take up most or all of the contact, as that may be only 11 Å thick", "the search is short and can miss the lowest arrangement, and the barriers have no image lowering or band bending", "the k-mesh is shifted to leave out the zone's centre, so states at a band's very edge aren't sampled; a negative barrier means that the Fermi level lies in the band, and its size is rough", "VASP supplied the band edges' small steps from the k-mesh to the true extrema, and the spin–orbit shift"], "electron_barrier_eV": 0.37, "hole_barrier_eV": 0.17, "hse06_band_gap_eV": 0.54, "interface_energy_J_per_m2": 0.8, "interface_energy_with_no_reservoir_J_per_m2": 0.9, "values_are": "means over the cells", "cells_without_a_result": 0, "barrier_standard_error_eV": 0.1, "barrier_standard_error_is": "from these cells' scatter", "chemical_potentials_against_the_elements_eV": {"Ga": -0.13, "Sb": -0.34, "Co": -0.39}, "cells": [{"contact_face": "(001)", "contact_strains_percent": [-0.8, -0.8], "area_angstrom2": 37.6, "formula": "Co12Ga46Sb16", "electron_barrier_eV": 0.47, "hole_barrier_eV": 0.06, "interface_energy_J_per_m2": 0.74, "k_mesh": [4, 4, 1], "largest_force_eV_per_angstrom": 0.033, "relaxation_settled": true, "thickest_mixed_layer_angstrom": 0.0, "contact_atoms": 42, "contact_atoms_over_3.6_angstrom_from_the_semiconductors": 26, "structure_from_the_learned_potential": {"lattice_angstrom": [[4.336, 4.336, 0.0], [-4.336, 4.336, 0.0], [-1.639, -1.64, 41.27]], "species": ["Ga", "Ga", "Co", "Co", "Ga", "Ga", "Ga", "Ga", "Co", "Co", "Ga", "Ga", "Sb", "Sb", "Ga", "Ga", "Sb", "Sb", "Ga", "Ga", "Sb", "Sb", "Ga", "Ga", "Sb", "Sb", "Ga", "Ga", "Sb", "Sb", "Ga", "Ga", "Sb", "Sb", "Ga", "Ga", "Sb", "Sb", "Ga", "Ga", "Sb", "Sb", "Ga", "Ga", "Co", "Co", "Ga", "Ga", "Ga", "Ga", "Ga", "Ga", "Co", "Co", "Ga", "Ga", "Ga", "Ga", "Ga", "Ga", "Co", "Co", "Ga", "Ga", "Ga", "Ga", "Ga", "Ga", "Co", "Co", "Ga", "Ga", "Ga", "Ga"], "cartesian_positions_angstrom": [[0.005, 5.96, -15.008], [0.009, 1.624, -15.003], [-3.51, 3.794, -15.035], [-0.803, 3.792, -15.035], [-2.159, 2.467, -13.504], [-2.156, 5.168, -13.494], [3.578, 3.747, -13.269], [0.782, 3.752, -13.271], [2.179, 5.089, -11.998], [2.178, 2.352, -11.703], [-0.117, 1.731, -11.547], [0.143, 6.079, -11.535], [-2.168, 4.454, -10.254], [2.17, 4.036, -9.826], [-4.241, 4.352, -8.456], [-0.094, 4.35, -8.455], [-0.021, 2.179, -6.909], [0.022, 6.515, -6.91], [-2.168, 2.168, -5.366], [2.168, 2.168, -5.366], [-2.168, 4.336, -3.833], [2.168, 4.336, -3.833], [0.0, 0.0, -2.3], [0.0, 4.336, -2.3], [0.0, 2.168, -0.766], [0.0, 6.504, -0.766], [-2.168, 2.168, 0.766], [2.168, 2.168, 0.766], [-2.168, 4.336, 2.3], [2.168, 4.336, 2.3], [0.0, 0.0, 3.833], [0.0, 4.336, 3.833], [0.0, 2.168, 5.366], [0.0, 6.504, 5.366], [-2.181, 2.166, 6.929], [2.18, 2.166, 6.887], [-2.178, 4.365, 8.448], [2.157, 4.301, 8.448], [-0.015, 4.233, 9.994], [-0.015, 0.09, 9.994], [0.302, 6.497, 11.362], [-0.115, 2.162, 11.79], [2.594, 4.192, 13.067], [-1.735, 4.452, 13.077], [1.986, 6.493, 13.235], [-0.753, 6.492, 13.536], [0.585, 7.893, 14.801], [0.592, 5.095, 14.806], [-0.838, 2.154, 15.032], [1.864, 2.154, 15.039], [-1.626, 4.321, 16.537], [2.711, 4.321, 16.538], [0.542, 0.801, 16.57], [0.542, 3.51, 16.57], [-0.785, 2.158, 18.115], [1.883, 2.154, 18.105], [0.534, 5.164, 18.242], [0.534, 7.817, 18.241], [-1.634, 4.326, 19.783], [2.703, 4.323, 19.784], [1.897, 6.492, 19.786], [-0.812, 6.493, 19.8], [0.541, 7.826, 21.327], [0.541, 5.155, 21.327], [-0.793, 2.153, 21.471], [1.873, 2.15, 21.476], [2.704, 4.323, 23.016], [-1.631, 4.318, 23.019], [0.538, 0.798, 23.017], [0.539, 3.508, 23.007], [-0.793, 2.16, 24.559], [1.866, 2.158, 24.561], [0.539, 5.147, 24.698], [0.537, 7.812, 24.686]]}, "structure_relaxed_in_r2scan": {"lattice_angstrom": [[4.336, 4.336, 0.0], [-4.336, 4.336, 0.0], [-1.639, -1.644, 41.193]], "species": ["Ga", "Ga", "Co", "Co", "Ga", "Ga", "Ga", "Ga", "Co", "Co", "Ga", "Ga", "Sb", "Sb", "Ga", "Ga", "Sb", "Sb", "Ga", "Ga", "Sb", "Sb", "Ga", "Ga", "Sb", "Sb", "Ga", "Ga", "Sb", "Sb", "Ga", "Ga", "Sb", "Sb", "Ga", "Ga", "Sb", "Sb", "Ga", "Ga", "Sb", "Sb", "Ga", "Ga", "Co", "Co", "Ga", "Ga", "Ga", "Ga", "Ga", "Ga", "Co", "Co", "Ga", "Ga", "Ga", "Ga", "Ga", "Ga", "Co", "Co", "Ga", "Ga", "Ga", "Ga", "Ga", "Ga", "Co", "Co", "Ga", "Ga", "Ga", "Ga"], "cartesian_positions_angstrom": [[0.061, 5.94, -14.886], [-0.042, 1.605, -14.886], [-3.515, 3.795, -14.976], [-0.805, 3.795, -14.974], [-2.16, 2.535, -13.383], [-2.159, 5.208, -13.466], [3.596, 3.748, -13.177], [0.757, 3.748, -13.177], [2.176, 5.102, -11.971], [2.176, 2.394, -11.686], [-0.113, 1.719, -11.489], [0.13, 6.057, -11.488], [-2.164, 4.446, -10.342], [2.172, 4.051, -9.787], [-4.228, 4.34, -8.447], [-0.1, 4.339, -8.448], [-0.022, 2.168, -6.901], [0.023, 6.504, -6.901], [-2.168, 2.168, -5.366], [2.168, 2.168, -5.366], [-2.168, 4.336, -3.833], [2.168, 4.336, -3.833], [0.0, 0.0, -2.3], [0.0, 4.336, -2.3], [0.0, 2.168, -0.766], [0.0, 6.504, -0.766], [-2.168, 2.168, 0.766], [2.168, 2.168, 0.766], [-2.168, 4.336, 2.3], [2.168, 4.336, 2.3], [0.0, 0.0, 3.833], [0.0, 4.336, 3.833], [0.0, 2.168, 5.366], [0.0, 6.504, 5.366], [-2.185, 2.164, 6.922], [2.186, 2.164, 6.875], [-2.17, 4.365, 8.437], [2.166, 4.298, 8.437], [-0.007, 4.223, 9.987], [-0.006, 0.096, 9.988], [0.282, 6.495, 11.334], [-0.118, 2.159, 11.884], [2.609, 4.2, 13.037], [-1.724, 4.443, 13.038], [1.937, 6.49, 13.237], [-0.771, 6.49, 13.52], [0.583, 7.91, 14.728], [0.582, 5.07, 14.729], [-0.876, 2.152, 15.018], [1.799, 2.153, 14.938], [-1.61, 4.37, 16.442], [2.728, 4.27, 16.442], [0.537, 0.798, 16.53], [0.537, 3.508, 16.532], [-0.79, 2.152, 18.082], [1.876, 2.152, 18.078], [0.538, 5.151, 18.21], [0.538, 7.828, 18.21], [-1.638, 4.325, 19.778], [2.706, 4.32, 19.778], [1.891, 6.489, 19.755], [-0.813, 6.489, 19.768], [0.535, 7.794, 21.346], [0.535, 5.18, 21.34], [-0.768, 2.154, 21.41], [1.847, 2.154, 21.418], [2.7, 4.326, 22.979], [-1.631, 4.317, 22.979], [0.537, 0.798, 23.001], [0.537, 3.502, 22.988], [-0.802, 2.15, 24.544], [1.874, 2.15, 24.544], [0.538, 5.149, 24.675], [0.538, 7.815, 24.672]]}}, {"contact_face": "(100)", "contact_strains_percent": [-0.8, -4.2], "area_angstrom2": 37.6, "formula": "Co12Ga51Sb16", "electron_barrier_eV": 0.26, "hole_barrier_eV": 0.27, "interface_energy_J_per_m2": 0.86, "k_mesh": [4, 4, 1], "largest_force_eV_per_angstrom": 0.069, "relaxation_settled": true, "thickest_mixed_layer_angstrom": 0.0, "contact_atoms": 46, "contact_atoms_over_3.6_angstrom_from_the_semiconductors": 34, "structure_from_the_learned_potential": {"lattice_angstrom": [[4.336, 4.336, 0.0], [-4.336, 4.336, 0.0], [2.698, 0.026, 43.203]], "species": ["Ga", "Ga", "Co", "Ga", "Ga", "Co", "Ga", "Ga", "Co", "Ga", "Ga", "Ga", "Ga", "Sb", "Sb", "Ga", "Ga", "Sb", "Sb", "Ga", "Ga", "Sb", "Sb", "Ga", "Ga", "Sb", "Sb", "Ga", "Ga", "Sb", "Sb", "Ga", "Ga", "Sb", "Sb", "Ga", "Ga", "Sb", "Sb", "Ga", "Ga", "Sb", "Sb", "Ga", "Co", "Ga", "Ga", "Ga", "Ga", "Co", "Ga", "Ga", "Co", "Ga", "Ga", "Co", "Ga", "Ga", "Ga", "Ga", "Ga", "Ga", "Co", "Co", "Ga", "Ga", "Ga", "Ga", "Ga", "Ga", "Co", "Co", "Ga", "Ga", "Ga", "Ga", "Ga", "Ga", "Co"], "cartesian_positions_angstrom": [[3.777, 4.323, -15.702], [1.67, 6.433, -15.681], [-0.278, 2.349, -15.719], [-0.973, 5.993, -14.787], [1.208, 3.82, -14.715], [2.704, 5.373, -13.786], [-1.403, 3.417, -13.74], [0.732, 1.201, -13.665], [-1.518, 5.461, -12.612], [3.134, 3.422, -12.581], [0.764, 5.436, -12.452], [-1.209, 1.914, -11.478], [1.239, 2.191, -11.111], [-2.061, 4.214, -10.208], [2.097, 4.346, -9.809], [-4.239, 4.303, -8.516], [-0.116, 4.401, -8.376], [0.002, 2.158, -6.938], [-0.001, 6.545, -6.876], [-2.168, 2.168, -5.366], [2.168, 2.168, -5.366], [-2.168, 4.336, -3.833], [2.168, 4.336, -3.833], [0.0, 0.0, -2.3], [0.0, 4.336, -2.3], [0.0, 2.168, -0.766], [0.0, 6.504, -0.766], [-2.168, 2.168, 0.766], [2.168, 2.168, 0.766], [-2.168, 4.336, 2.3], [2.168, 4.336, 2.3], [0.0, 0.0, 3.833], [0.0, 4.336, 3.833], [0.0, 2.168, 5.366], [0.0, 6.504, 5.366], [-2.174, 2.182, 6.93], [2.172, 2.153, 6.873], [2.156, 4.29, 8.421], [-2.17, 4.382, 8.472], [-0.04, 0.079, 9.969], [0.021, 4.296, 9.994], [0.33, 6.536, 11.434], [-0.284, 2.171, 11.61], [-2.161, 6.3, 12.592], [-2.03, 2.202, 13.55], [2.174, 4.282, 13.726], [0.09, 6.244, 14.132], [-2.254, 4.366, 14.57], [0.02, 2.215, 14.774], [2.385, 2.37, 15.009], [3.909, 3.933, 15.902], [1.977, 6.15, 15.961], [-3.244, 5.374, 16.858], [-0.877, 5.526, 16.808], [1.298, 3.432, 16.835], [1.079, 5.383, 18.064], [-0.846, 1.3, 18.12], [-2.978, 3.417, 18.058], [-0.426, 3.882, 19.038], [1.763, 1.718, 19.022], [2.14, 4.338, 19.983], [0.04, 6.458, 19.975], [-1.919, 2.381, 20.015], [2.419, 2.384, 21.195], [-2.194, 4.344, 21.22], [0.042, 2.109, 21.225], [3.917, 3.879, 22.173], [1.743, 6.047, 22.173], [-0.881, 5.645, 23.125], [1.352, 3.419, 23.126], [1.079, 1.045, 23.152], [1.079, 5.38, 24.333], [-0.879, 1.309, 24.367], [-2.986, 3.423, 24.366], [-0.413, 3.882, 25.324], [1.741, 1.718, 25.32], [2.155, 4.334, 26.27], [0.035, 6.443, 26.27], [-1.919, 2.386, 26.278]]}, "structure_relaxed_in_r2scan": {"lattice_angstrom": [[4.336, 4.336, 0.0], [-4.336, 4.336, 0.0], [2.658, 0.021, 43.015]], "species": ["Ga", "Ga", "Co", "Ga", "Ga", "Co", "Ga", "Ga", "Co", "Ga", "Ga", "Ga", "Ga", "Sb", "Sb", "Ga", "Ga", "Sb", "Sb", "Ga", "Ga", "Sb", "Sb", "Ga", "Ga", "Sb", "Sb", "Ga", "Ga", "Sb", "Sb", "Ga", "Ga", "Sb", "Sb", "Ga", "Ga", "Sb", "Sb", "Ga", "Ga", "Sb", "Sb", "Ga", "Co", "Ga", "Ga", "Ga", "Ga", "Co", "Ga", "Ga", "Co", "Ga", "Ga", "Co", "Ga", "Ga", "Ga", "Ga", "Ga", "Ga", "Co", "Co", "Ga", "Ga", "Ga", "Ga", "Ga", "Ga", "Co", "Co", "Ga", "Ga", "Ga", "Ga", "Ga", "Ga", "Co"], "cartesian_positions_angstrom": [[3.757, 4.301, -15.597], [1.658, 6.456, -15.518], [-0.264, 2.319, -15.573], [-1.044, 5.902, -14.748], [1.191, 3.773, -14.487], [2.705, 5.356, -13.633], [-1.465, 3.417, -13.62], [0.766, 1.075, -13.622], [-1.515, 5.489, -12.476], [3.292, 3.394, -12.574], [0.753, 5.541, -12.389], [-1.191, 1.836, -11.335], [1.249, 2.215, -11.063], [-2.032, 4.166, -10.208], [2.066, 4.325, -9.701], [-4.216, 4.328, -8.522], [-0.162, 4.412, -8.311], [-0.001, 2.16, -6.921], [0.003, 6.574, -6.86], [-2.168, 2.168, -5.366], [2.168, 2.168, -5.366], [-2.168, 4.336, -3.833], [2.168, 4.336, -3.833], [0.0, 0.0, -2.3], [0.0, 4.336, -2.3], [0.0, 2.168, -0.766], [0.0, 6.504, -0.766], [-2.168, 2.168, 0.766], [2.168, 2.168, 0.766], [-2.168, 4.336, 2.3], [2.168, 4.336, 2.3], [0.0, 0.0, 3.833], [0.0, 4.336, 3.833], [0.0, 2.168, 5.366], [0.0, 6.504, 5.366], [-2.174, 2.177, 6.926], [2.173, 2.146, 6.854], [2.151, 4.278, 8.389], [-2.159, 4.382, 8.452], [-0.042, 0.074, 9.922], [0.033, 4.323, 9.987], [0.303, 6.558, 11.43], [-0.266, 2.161, 11.568], [-2.162, 6.249, 12.589], [-2.083, 2.214, 13.419], [2.222, 4.323, 13.677], [0.098, 5.999, 14.173], [-2.262, 4.38, 14.506], [0.002, 2.56, 14.707], [2.394, 2.428, 14.929], [3.964, 3.966, 15.722], [2.086, 6.239, 15.918], [-3.243, 5.416, 16.741], [-0.859, 5.448, 16.667], [1.384, 3.458, 16.797], [1.074, 5.396, 17.98], [-0.822, 1.232, 18.079], [-3.031, 3.45, 17.977], [-0.436, 3.913, 18.979], [1.764, 1.704, 18.934], [2.122, 4.337, 19.907], [0.023, 6.535, 19.86], [-1.92, 2.386, 19.93], [2.415, 2.38, 21.125], [-2.177, 4.338, 21.152], [0.035, 2.128, 21.14], [3.914, 3.869, 22.097], [1.74, 6.059, 22.1], [-0.894, 5.624, 23.061], [1.322, 3.42, 23.047], [1.063, 1.043, 23.064], [1.066, 5.371, 24.257], [-0.882, 1.259, 24.311], [-3.012, 3.433, 24.302], [-0.397, 3.87, 25.276], [1.713, 1.714, 25.255], [2.218, 4.297, 26.174], [-0.016, 6.519, 26.142], [-1.93, 2.382, 26.2]]}}], "notes_on_the_results": {"notes": ["the search could add or remove atoms at the chemical potentials given, as if from a reservoir, and the interface energy includes what that gained; had the two crystals been their only source, with pure elements left over, the same cells would give 0.90 J/m², or less if those elements reacted in turn", "the calculated gap is 0.2 to 0.4 eV narrower than the measured one"]}, "run_times": ["structure search with the learned potential PET-MAD, 2 runs (74 to 79 atoms): 372 to 480 s each on 16 vCPUs (Intel Xeon).", "r²SCAN relaxation in our DFT code, 2 runs (74 to 79 atoms): 112 to 120 s each on 16 vCPUs (Intel Xeon).", "r²SCAN single point in our DFT code (74 atoms): 443 s on 16 vCPUs (Intel Xeon).", "r²SCAN single point in our DFT code (79 atoms): 128 s on 16 vCPUs (Intel Xeon)."]}